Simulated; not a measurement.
{"formula": "LaCuOSe", "space_group": "P4/nmm", "property": "Seebeck coefficient against doping and temperature", "of": {"carriers": "electrons"}, "method": {"name": "Boltzmann equation at a constant relaxation time, on HSE06's bands with spin–orbit coupling", "program": "The DFT code and BoltzTraP2 26.3.1", "known_error": "In our only tests with gaps over 1 eV in r²SCAN, on three oxides and TiCoSb, whose gaps reach 2.2 eV, it fell short of all 14 measured coefficients, typically by a third. Our tests had bands that were fitted to HSE06's levels at fewer k-points. Our checks add no k-points between the lines that a note describes, so a value can occasionally be off by several times what they show, above all where many bands cross near an edge, as in a supercell."}, "notes": ["Each mass is that of one parabolic band with as many electrons and the same conductivity or Seebeck coefficient.", "The values without an axis are for grains of all orientations side by side.", "While one sign of carrier conducts, the coefficient depends on how the relaxation time changes with energy, and not on its length. The second set of values has scattering in proportion to the density of states, which in doped crystals missed measurements by more, nearly always falling short, and sometimes had the wrong sign.", "Doping only moves the Fermi level in the static crystal's bands, which is crude at 10²¹ per cm³. Phonon drag and polarons are left out, and whether the crystal can be so doped or so heated isn't calculated.", "The remaining notes are on the crystal's structure and ground state.", "r²SCAN puts Cu's and Ag's filled d levels too high, so such a compound's gap is typically 0.6 to 1.1 eV too narrow, and can close."], "caution": "Some of these results are doubtful; see the notes after them.", "values": {"net_doping_per_cm3": [1e+18, 1e+19, 1e+20, 1e+21], "seebeck_coefficient_microvolt_per_K": {"300 K": [-470, -277, -112, -41], "600 K": [-569, -372, -188, -91], "900 K": [-644, -446, -259, -138]}, "seebeck_coefficient_with_scattering_by_density_of_states_microvolt_per_K": {"300 K": [-409, -218, -72, 7], "600 K": [-506, -310, -130, 3], "900 K": [-562, -365, -175, -20]}, "seebeck_coefficient_by_axis_microvolt_per_K": {"a": {"300 K": [-469, -276, -112, -40], "600 K": [-569, -372, -188, -86], "900 K": [-641, -444, -256, -130]}, "c": {"300 K": [-484, -288, -109, -44], "600 K": [-571, -374, -188, -135], "900 K": [-667, -470, -286, -200]}}, "conductivity_over_relaxation_time_1e18_per_ohm_m_s": {"300 K": [0.057, 0.57, 5.5, 40], "600 K": [0.053, 0.53, 5.1, 38], "900 K": [0.047, 0.47, 4.5, 35]}, "conductivity_over_relaxation_time_by_axis_1e18_per_ohm_m_s": {"a": {"300 K": [0.078, 0.78, 7.4, 55], "600 K": [0.072, 0.72, 6.9, 51], "900 K": [0.063, 0.63, 6.0, 46]}, "c": {"300 K": [0.016, 0.16, 1.7, 10], "600 K": [0.016, 0.16, 1.5, 12], "900 K": [0.014, 0.14, 1.4, 13]}}, "fermi_level_above_the_conduction_band_bottom_eV": {"300 K": [-0.07, -0.01, 0.09, 0.34], "600 K": [-0.21, -0.09, 0.06, 0.31], "900 K": [-0.37, -0.19, 0.0, 0.27]}, "conductivity_mass_in_electron_masses": {"300 K": [0.49, 0.49, 0.51, 0.7], "600 K": [0.53, 0.53, 0.55, 0.74], "900 K": [0.6, 0.6, 0.63, 0.82]}, "seebeck_mass_in_electron_masses": {"300 K": [0.84, 0.85, 0.89, 1.4], "600 K": [0.9, 0.9, 0.93, 1.6], "900 K": [1.1, 1.1, 1.1, 1.8]}, "highest_power_factor_over_relaxation_time_1e10_W_per_m_K2_s": {"300 K": 6.9, "600 K": 32, "900 K": 66}, "doping_at_that_power_factor_per_cm3": {"300 K": 7e+19, "600 K": 1e+21, "900 K": 1e+21}, "seebeck_coefficient_at_that_power_factor_microvolt_per_K": {"300 K": -130, "600 K": -91, "900 K": -138}, "with_a_coefficient_of_at_least_100_microvolt_per_K": {"highest_power_factor_over_relaxation_time_1e10_W_per_m_K2_s": {"600 K": 22}, "doping_at_that_power_factor_per_cm3": {"600 K": 5e+20}, "seebeck_coefficient_at_that_power_factor_microvolt_per_K": {"600 K": -100}}, "gap_of_these_bands_eV": 2.64}, "structure": {"origin_choice": 2, "cell": {"a": 4.057, "c": 8.815}, "sites": [["La", "2c", 0.25, 0.25, 0.3596], ["Cu", "2a", 0.75, 0.25, 0], ["O", "2b", 0.75, 0.25, 0.5], ["Se", "2c", 0.25, 0.25, 0.8331]], "relaxed_in": "r²SCAN", "starting_structure": "a measured one from the Crystallography Open Database"}, "ground_state": {"method": "r²SCAN", "program": "dft", "energy_above_hull_meV_per_atom": 0, "magnetic_order": "none"}, "notes_on_the_results": {"notes": ["HSE06's levels were calculated at every k-point. A rough fit to them, from r²SCAN's bands, served only to choose the first of those k-points.", "The bands have a gap of 2.64 eV, against a gap of 1.79 eV in r²SCAN with spin–orbit coupling. HSE06 places f bands only roughly, so these results would be unreliable if the narrow f bands of La lay near a band edge, which this calculation doesn't tell.", "Within 0.3 eV of their bottom, the conduction bands have minima at Γ (one valley), at Γ (one valley, 0.02 eV higher) and at Γ (one valley, 0.25 eV higher).", "The sums count the calculated bands' states within 1.2 eV of the band edges, with BoltzTraP2's limit on the Fermi function's argument (fd._FD_XMAX) set to 60. For the second set, our script finds the mean squared velocity at each energy in bins of 0.005 meV, on up to eight randomly shifted k-meshes.", "BoltzTraP2 interpolated the bands from 307 k-points that symmetry leaves distinct, and misses further points near the edges by about 1 meV. The crystal's lattice planes lie up to 8.8 Å apart, so each k-point near a band edge was put on a line of 12 across the zone, at right angles to those planes. As a check, the sums were repeated with lines of half as many, and with a Fourier series that is smoother from one line to the next, each time with other random shifts. That changes the given tables of Seebeck coefficients and conductivities by 2% or less, with a coefficient's size taken as at least 86 μV/K and at most 500.", "The highest power factor is sought among the dopings of 10¹⁷ to 10²¹ per cm³ that give the coefficient the carriers' own sign, and leave the Fermi level within 0.5 eV of the gap. At 600 and 900 K it is still rising at one of those limits. At 600 K its coefficient is under 100 μV/K in size, so the carriers' own conduction of heat would leave a poor thermoelectric."]}, "run_times": {"this_property": ["r²SCAN+SOC single point with band energies, 3 runs (8 atoms, 64 k-points): from 12 s (bands at 40 k-points) to 15 s (bands at 50 k-points) on 16 vCPUs (AMD EPYC), summing to 41 s.", "r²SCAN+SOC single point with band energies, 3 runs (8 atoms, 64 k-points): from 19 s (bands at 16 k-points) to 25 s (bands at 22 k-points) on 4 vCPUs (AMD EPYC), summing to 67 s.", "Gaussian-process model of a hybrid's correction to the bands, 5 runs: 1 to 2 s each on 4 vCPUs (Intel Xeon), summing to 7 s.", "HSE06+SOC single point with band energies, 4 runs (8 atoms, 32 k-points, light settings): from 55 s to 63 s (both of those: bands at 13 k-points) on 16 vCPUs (AMD EPYC), summing to 3.9 min.", "HSE06+SOC single point with band energies, 3 runs (8 atoms, 32 k-points, light settings): from 6.1 min (bands at 88 k-points) to 10 min (bands at 165 k-points) on 16 vCPUs (Intel Xeon), summing to 24 min.", "BoltzTraP2, band interpolation and Boltzmann transport, 3 runs (8 atoms, 8 bands): from 14 s (218 irreducible k-points) to 18 s (307 irreducible k-points) on 4 vCPUs (AMD EPYC), summing to 49 s.", "BoltzTraP2, band interpolation and search for valleys (8 atoms, 8 bands, 121 irreducible k-points): 4 s on 4 vCPUs (AMD EPYC).", "Together these used 7.8 vCPU-hours."]}}